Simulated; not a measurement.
{"material": "amorphous Zr₆₇Sc₂₁Hf₁₂ oxynitride with 49% N", "family": "amorphous high-κ oxides", "design": {"base": "Zr", "second": "Hf", "second_percent": 12, "third": "Sc", "third_percent": 21, "fourth": null, "fourth_percent": 0, "nitrogen": 49}, "nominal_atomic_percent": {"Hf": 4.76, "N": 29.57, "O": 30.78, "Sc": 8.33, "Zr": 26.57}, "method": "One cell of this glass, which learned potentials quenched from the melt and DFT then relaxed. One cell's values scatter about the glass's. Springs kept the hot anions from pairing. So fast a quench leaves more disorder than a real glass has, and the composition may really crystallise or unmix. VASP then calculated the cells in r²SCAN+rVV10 at one k-point, without spin. A cell counts as relaxed if no force is over 0.15 eV/Å. A learned potential proposes how the ions follow a strain or a field, and directions in which it slides are pinned. That can leave one cell's modulus a fifth too high. The moduli are Voigt's averages, an upper bound. Neighbours are counted within 1.32 times the cation's usual distance to its three nearest anions, and their means are over the cations. The mean bond length averages each kind of bond's median. The formation energy is from the elements' crystals and molecules, whose runs had their own cutoff and k-meshes, with no correction. The electrons' responses are plain r²SCAN's. The spectrum is of independent electrons on a finer mesh, with the empty bands raised by HSE06's shift. Tauc's line is fitted where α is 30,000 to 200,000 per cm, and no gap is given where it ends well below the cells' lowest transitions. The index is at 633 nm, from ε∞ in a finite field, with that spectrum's dispersion.", "check_against_measurements": {"summary": "Against measurements on dense films and bulk glasses of oxides and oxynitrides, this method's mean error, and its root-mean-square error in a change, were: density 1% low and 5% (45 cases); Young's modulus 18% low and 21% (29 cases); index 1% high and 3% (34 cases); dielectric constant κ 3% low and 37% (76 cases); Tauc gap 13% low and 23% (31 cases, and 1 with no value). Over amorphous materials of all sorts, they were 1% high and 2% for 50 bond lengths, and 1% high and 13% for 53 coordination numbers. No formation energy or thermal conductivity was compared.", "properties": {"density": {"bar": "met", "least_change_taken_as_resolved": "12%"}, "Young's modulus": {"bar": "missed, with an error in a change of 21% (23% among films), against a bar of 11% and 64% for predicting no change", "least_change_taken_as_resolved": "26%"}, "refractive index": {"bar": "missed, with an error in a change of 4.1% among films, against a bar of 3.5% and 19% for predicting no change", "least_change_taken_as_resolved": "7%"}, "dielectric constant κ": {"bar": "missed, with an error in a change of 37% (45% among films), against a bar of 15% and 90% for predicting no change", "least_change_taken_as_resolved": "57%"}, "Tauc gap": {"bar": "missed, with an error in a change of 23%, against a bar of 9% and 39% for predicting no change", "least_change_taken_as_resolved": "26%"}, "mean bond length": {"bar": "missed, with an error in a change of 2.7% among films, against a bar of 2% and 22% for predicting no change", "least_change_taken_as_resolved": "4%"}, "mean coordination number": {"bar": "missed, with an error in a change of 13% (15% among films), against a bar of 10% and 69% for predicting no change", "least_change_taken_as_resolved": "17%"}}}, "known_limit": "In the comparison with measurements, five of nine films with much La or Zr had a calculated κ of 1.6 to 1.8 times the measured one, though two of LaLuO₃ had a third too little. So a rise in κ that comes from adding either may not be real.", "atoms_in_the_cell": {"Hf": 5, "N": 28, "O": 30, "Sc": 8, "Zr": 25}, "density_g_per_cm3": 5.757, "youngs_modulus_gpa": 137.175, "mean_coordination": 5.842, "mean_bond_length_angstrom": 2.148, "formation_energy_ev_per_atom": -2.686, "bulk_modulus_gpa": 128.485, "shear_modulus_gpa": 51.879, "failures": [], "structure_from_the_learned_potential": {"cubic_cell_side_angstrom": 10.868, "positions_angstrom": {"Hf": [[1.132, 9.229, 10.218], [0.481, 1.664, 6.064], [4.193, 2.197, 0.321], [1.569, 7.097, 1.883], [9.139, 4.352, 5.599]], "N": [[10.557, 5.7, 6.642], [0.013, 10.45, 2.668], [10.777, 0.073, 10.497], [10.864, 8.094, 0.71], [3.046, 6.012, 0.934], [5.439, 6.421, 2.874], [2.281, 5.262, 3.727], [2.676, 0.089, 3.05], [4.068, 9.977, 5.883], [7.729, 10.487, 4.781], [9.653, 2.307, 5.285], [8.545, 3.544, 10.333], [8.074, 9.106, 10.488], [2.698, 0.465, 0.245], [8.242, 6.378, 4.881], [3.969, 2.245, 6.283], [6.031, 4.299, 9.155], [3.038, 3.02, 9.708], [0.254, 5.603, 9.397], [5.508, 1.461, 9.614], [0.287, 5.42, 1.401], [2.534, 3.135, 1.656], [8.196, 6.122, 1.353], [2.989, 5.768, 9.253], [10.783, 8.472, 8.642], [6.668, 1.579, 6.998], [0.241, 7.576, 3.607], [8.22, 8.473, 2.865]], "O": [[5.993, 6.711, 10.73], [10.002, 0.314, 7.237], [8.34, 6.489, 9.189], [1.751, 7.988, 5.943], [8.106, 8.489, 7.224], [8.604, 3.679, 7.475], [0.31, 2.856, 10.277], [5.15, 7.095, 8.335], [2.809, 8.335, 3.142], [5.184, 4.777, 6.193], [5.327, 9.033, 0.313], [0.761, 2.663, 7.721], [8.231, 0.927, 9.599], [1.438, 10.772, 5.601], [4.712, 3.92, 4.006], [2.52, 5.423, 6.584], [5.455, 9.343, 3.001], [5.878, 7.595, 5.408], [7.339, 3.886, 4.709], [2.622, 8.551, 0.608], [8.089, 0.465, 1.418], [2.814, 0.325, 8.153], [5.36, 3.755, 1.061], [10.386, 4.89, 4.053], [5.336, 0.608, 1.342], [2.568, 8.427, 8.846], [6.013, 9.876, 8.657], [10.569, 2.343, 1.987], [1.718, 2.589, 4.682], [5.398, 1.252, 4.107]], "Sc": [[9.42, 10.19, 9.005], [6.705, 0.104, 3.056], [2.425, 9.518, 7.066], [3.887, 7.315, 10.261], [4.365, 8.457, 4.447], [6.882, 4.853, 0.102], [1.616, 6.629, 8.106], [10.223, 3.906, 8.718]], "Zr": [[9.568, 7.129, 7.738], [3.481, 0.761, 4.85], [6.226, 5.669, 4.599], [3.127, 4.009, 5.329], [4.009, 4.81, 2.257], [6.597, 10.764, 10.605], [4.94, 0.588, 7.856], [3.825, 9.961, 1.563], [1.318, 0.988, 1.743], [1.199, 9.49, 3.947], [6.576, 7.65, 1.653], [0.857, 3.933, 2.716], [1.735, 1.599, 9.356], [6.805, 7.978, 9.142], [4.592, 5.175, 8.139], [7.649, 8.473, 5.114], [1.003, 6.288, 5.083], [9.422, 9.567, 1.496], [1.881, 4.624, 10.597], [9.325, 6.547, 3.068], [7.208, 2.743, 8.805], [9.837, 6.432, 10.843], [5.824, 2.681, 5.464], [9.451, 1.927, 0.273], [8.434, 0.891, 6.126]]}}, "structure_relaxed_by_dft": {"cubic_cell_side_angstrom": 10.831, "positions_angstrom": {"Hf": [[1.208, 9.246, 10.298], [0.474, 1.664, 6.152], [4.573, 2.48, 10.796], [1.573, 7.034, 1.996], [9.063, 4.34, 5.656]], "N": [[10.494, 5.609, 6.756], [0.021, 10.473, 2.726], [10.666, 0.042, 10.579], [0.051, 8.116, 0.811], [3.047, 5.935, 1.027], [5.483, 6.492, 3.006], [2.276, 5.162, 3.832], [2.718, 10.755, 2.944], [4.024, 9.948, 5.836], [7.69, 10.639, 4.46], [9.566, 2.251, 5.425], [8.435, 3.457, 10.269], [8.091, 8.91, 10.502], [2.557, 0.356, 0.109], [8.28, 6.433, 4.965], [4.057, 2.154, 6.292], [5.724, 3.905, 9.528], [3.058, 3.142, 9.574], [0.15, 5.575, 9.571], [5.494, 1.255, 9.382], [0.28, 5.393, 1.59], [2.497, 3.122, 1.669], [8.24, 6.16, 1.165], [2.809, 5.744, 9.335], [10.622, 8.338, 8.815], [6.748, 1.438, 6.875], [0.181, 7.515, 3.665], [8.277, 8.333, 2.76]], "O": [[5.928, 6.55, 10.781], [10.22, 0.388, 7.387], [8.242, 6.743, 8.621], [1.157, 7.981, 6.264], [8.697, 9.137, 6.535], [8.406, 3.804, 7.517], [0.303, 2.815, 10.195], [5.035, 6.772, 8.446], [2.709, 8.055, 3.499], [5.221, 4.672, 6.426], [5.305, 8.963, 0.075], [0.853, 2.855, 7.66], [8.205, 0.879, 9.452], [1.432, 10.732, 5.561], [4.727, 4.023, 4.163], [2.506, 5.437, 6.653], [5.536, 9.38, 2.778], [5.941, 7.755, 5.447], [7.306, 3.976, 4.679], [2.666, 8.483, 0.752], [8.044, 0.467, 1.295], [2.748, 0.324, 8.049], [5.49, 3.708, 1.353], [10.361, 4.839, 4.153], [5.352, 0.723, 1.1], [2.504, 8.41, 8.869], [6.177, 9.676, 8.43], [10.498, 2.313, 1.972], [1.804, 2.477, 4.706], [5.252, 1.357, 3.955]], "Sc": [[9.476, 10.133, 9.01], [6.599, 0.336, 2.871], [2.361, 9.467, 7.039], [3.817, 7.195, 10.312], [4.486, 8.5, 4.271], [6.919, 4.721, 0.287], [1.437, 6.605, 8.189], [10.148, 4.002, 8.652]], "Zr": [[9.578, 7.412, 7.256], [3.389, 0.797, 4.777], [6.192, 5.764, 4.808], [3.142, 3.982, 5.432], [3.947, 4.711, 2.365], [6.645, 10.643, 10.432], [4.99, 0.41, 7.58], [3.872, 10.084, 1.312], [1.344, 0.992, 1.716], [1.148, 9.429, 3.98], [6.571, 7.612, 1.627], [0.817, 3.863, 2.809], [1.792, 1.665, 9.248], [6.59, 7.808, 9.159], [4.313, 4.816, 8.33], [7.702, 8.58, 4.781], [0.973, 6.228, 5.144], [9.439, 9.589, 1.527], [1.733, 4.6, 10.696], [9.37, 6.409, 2.95], [7.178, 2.665, 8.746], [9.663, 6.86, 10.506], [5.895, 2.638, 5.395], [9.433, 1.887, 0.264], [8.476, 0.587, 6.119]]}}, "run_times": ["melt and quench on the learned potential PET-MAD-S 1.6 (with VASP's single points, to correct its pressure), 6 runs (96 to 101 atoms): 3,348 to 11,970 s each on 4 vCPUs (AMD EPYC, Intel Xeon).", "r²SCAN+rVV10 relaxation in VASP, 6 runs (96 to 101 atoms): 837 to 2,851 s each on 16 vCPUs (AMD EPYC, Intel Xeon).", "r²SCAN response to a field in VASP, 4 runs (98 to 101 atoms): 1,474 to 3,246 s each on 16 vCPUs (AMD EPYC, Intel Xeon).", "r²SCAN+rVV10 force constants in VASP, 4 runs (98 to 101 atoms): 669 to 1,084 s each on 16 vCPUs (AMD EPYC, Intel Xeon).", "r²SCAN+rVV10 elastic constants in VASP, 6 runs (96 to 101 atoms): 844 to 1,454 s each on 16 vCPUs (AMD EPYC).", "HSE06 levels in VASP, 4 runs (98 to 101 atoms): 324 to 378 s each on 16 vCPUs (AMD EPYC, Intel Xeon).", "r²SCAN optical spectrum in VASP, 4 runs (98 to 101 atoms): 1,070 to 1,193 s each on 16 vCPUs (AMD EPYC)."]}